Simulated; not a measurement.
{"formula": "SrZr2N3", "space_group": "Immm", "property": "electric field gradients and quadrupole couplings", "method": {"name": "r²SCAN", "program": "dft", "known_error": "In our tests on 74 crystals, 83 quadrupole couplings of various elements lay typically 10% from the measured ones, and within 25% four times in five, though small ones can be far off."}, "notes": ["The gradients are for atoms at rest. Vzz is the tensor's principal value of largest size. A coupling is the size of eQVzz/h, for the isotope's tabulated quadrupole moment Q (Stone, IAEA, INDC(NDS)-0833, 2021). A site's number counts its element's sites in the structure's order."], "caution": "Some of these results are doubtful; see the notes after them.", "structure": {"cell": {"a": 3.607, "b": 4.493, "c": 11.161}, "sites": [["Sr", "2a", 0, 0, 0], ["Zr", "4i", 0, 0, 0.3133], ["N", "2c", 0.5, 0.5, 0], ["N", "4j", 0.5, 0, 0.2043]], "relaxed_in": "r²SCAN", "starting_structure": "a guess, made by putting other elements into a known structure and scaling its cell"}, "values": {"sites": {"Sr": {"Vzz_1e21_V_per_m2": 3.92, "asymmetry": 0.63, "isotope": "87Sr", "quadrupole_coupling_size_MHz": 28.9, "highest_NQR_line_MHz": 4.66}, "Zr": {"Vzz_1e21_V_per_m2": 5.04, "asymmetry": 0.04, "isotope": "91Zr", "quadrupole_coupling_size_MHz": 21.4, "highest_NQR_line_MHz": 6.43}, "N1": {"Vzz_1e21_V_per_m2": -3.34, "asymmetry": 0.32, "Vzz_axis": "along c (towards a neighbouring Zr)", "isotope": "14N", "quadrupole_coupling_size_MHz": 1.65, "highest_NQR_line_MHz": 1.37}, "N2": {"Vzz_1e21_V_per_m2": 1.15, "asymmetry": 0.8, "Vzz_axis": "along c", "isotope": "14N", "quadrupole_coupling_size_MHz": 0.568, "highest_NQR_line_MHz": 0.539}}}, "ground_state": {"method": "r²SCAN", "program": "dft", "energy_above_hull_meV_per_atom": 59, "magnetic_order": "none"}, "notes_on_the_results": {"notes": ["By Löwdin's projections, N1's p orbital along the axis of Vzz holds 1.42 electrons, and the two across it 1.39 each on average; N2's p orbital along the axis of Vzz holds 1.40 electrons, and the two across it 1.42 each on average. These counts move charge from anions to cations, so they compare only between sites with like neighbours, and to about 0.03 electron. In our tests an imbalance of under 0.2 electron followed the gradient poorly.", "At Sr and Zr, a coarser mesh of k-points may change the gradient by up to a quarter, or by 0.04 × 10²¹ V/m² where it is small.", "The remaining notes are on the crystal's structure and ground state.", "The crystal lies 59 meV per atom above another structure of this formula, one from our own calculations in space group P-3m1."]}, "run_times": {"this_property": ["r²SCAN single point with electric field gradients (6 atoms, 4,608 k-points): 12 s on 16 vCPUs (AMD EPYC).", "r²SCAN single point with electric field gradients (6 atoms, 1,920 k-points): 20 s on 4 vCPUs (AMD EPYC).", "r²SCAN single point (6 atoms, 1,125 k-points): 11 s on 4 vCPUs (AMD EPYC).", "Together these used 5.3 vCPU-minutes."]}}